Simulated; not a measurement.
{"formula": "TaRuRhZn", "space_group": "F-43m", "property": "optical response and colour of a metal", "method": {"name": "r²SCAN", "program": "dft", "known_error": "In our tests on 21 metals, its reflectance near 633 nm missed the measured one by 4 percentage points in the median, but by 19 to 28 in copper, TiN and AuAl₂, and in an earlier test by 38 in VN."}, "notes": ["The spectrum is that of independent particles, without local fields or spin–orbit coupling. The free electrons' damping isn't calculated, but taken as 0.1 eV. The transitions between bands are smeared by 0.1 eV, and their lifetimes, which would smooth peaks and dips, are left out.", "A reflectance is a flat surface's at normal incidence, and the colour is that of its mirror reflection in daylight. They and ε are means over polarisations. The film is free-standing and has that mean ε, and the sunlight is AM1.5G. The sphere is far smaller than the wavelength, and a value for a range is a mean over photon energy. The dip is the lowest clear local minimum from 390 to 750 nm, and its place is only rough.", "The lowest plasmon is taken as the first energy at which ε₁ rises through zero with an ε₂ under 2, or under 5 if that zero is sharp. The strongest peak of energy loss can lie far higher. Over 8 eV ε₁ often grazes zero, so the plasmon can be many eV wide, and another zero could have counted. Its energy hasn't been tested against measurement."], "values": {"unscreened_plasma_energy_of_free_electrons_eV": 1.85, "lowest_plasmon_eV": 15.87, "interband_onset_eV": null, "reflectance_percent": {"450 nm": 53, "550 nm": 50, "633 nm": 53, "650 nm": 54}, "permittivity_at_633_nm": {"ε1": 12, "ε2": 26}, "dip_in_reflectance": {"wavelength_nm": 500, "reflectance_percent": 46}, "interband_ε2": {"0.5 eV": 40, "0.75 eV": 31, "1 eV": 32, "1.25 eV": 29, "1.5 eV": 27, "2 eV": 26, "3 eV": 22, "5 eV": 13}, "colour_CIELAB": {"L*": 76, "a*": 4, "b*": 0, "C*": 4}, "sunlight_absorbed_by_an_opaque_piece_percent": 46, "daylight_through_a_10_nm_film_percent": 20, "absorption_of_a_small_sphere_in_water_um2_per_um3": {"400 to 700 nm": 7.8, "700 to 1350 nm": 3.2}, "mean_interband_ε2_from_800_to_2500_nm": 31}, "structure": {"cell": {"a": 6.139}, "sites": [["Ta", "4a", 0, 0, 0], ["Ru", "4c", 0.25, 0.25, 0.25], ["Rh", "4d", 0.75, 0.75, 0.75], ["Zn", "4b", 0.5, 0.5, 0.5]], "relaxed_in": "r²SCAN", "starting_structure": "a calculated one from the Alexandria database"}, "ground_state": {"method": "r²SCAN", "program": "dft", "energy_above_hull_meV_per_atom": 0, "magnetic_order": "none"}, "notes_on_the_results": {"notes": ["The mean ε₁ first rises through zero at 0.18 eV, but with an ε₂ of 79 that is too damped to count as a plasmon. The lowest zero that is sharp, or has little loss, is the plasmon at 15.87 eV.", "Up to 8 eV, the mean ε₂ of the transitions between bands has a local peak of 36 at 3.3 eV. It is already over 1 at 0.3 eV, the lowest energy that is looked at, so no onset is given. A clear window, in which it stays under 1 just above the plasmon, is looked for only where the plasmon lies under 5 eV.", "Between 0.5 and 5 eV, a small sphere of it in water absorbs with its most prominent peak at 2.36 eV, where its cross-section for each volume is 9.0 μm² per μm³ and ε is 9.5 + 19i. By 5 eV that cross-section has risen further, to 42. The sphere's plasmon needs ε₁ near −3.5 and a small ε₂."]}, "run_times": {"this_property": ["r²SCAN single point with independent-particle optics (4 atoms, 1,024 k-points, 34 empty bands): 2.4 min on 4 vCPUs (AMD EPYC)."]}}